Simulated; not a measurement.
{"formula": "Ga8As7P", "space_group": "F-43m", "property": "Seebeck coefficient against doping and temperature", "of": {"carriers": "electrons"}, "method": {"name": "Boltzmann equation at a constant relaxation time, on HSE06's bands with spin–orbit coupling, as our own script fitted them to its levels and r²SCAN's", "program": "The DFT code and BoltzTraP2 26.3.1"}, "notes": ["BoltzTraP2 interpolated the bands from 62 k-points that symmetry leaves distinct, and misses further points near the edges by about 2 meV.", "Each mass is that of one parabolic band with as many electrons and the same conductivity or Seebeck coefficient.", "While one sign of carrier conducts, the coefficient depends on how the relaxation time changes with energy, and not on its length. The second set of values has scattering in proportion to the density of states, which in doped crystals missed measurements by more, nearly always falling short, and sometimes had the wrong sign.", "Doping only moves the Fermi level in the static crystal's bands, which is crude at 10²¹ per cm³. Phonon drag and polarons are left out, and whether the crystal can be so doped or so heated isn't calculated.", "The remaining notes are on the crystal's structure and ground state.", "The gap in r²SCAN is typically 20 to 30% too narrow, by our tests."], "caution": "Some of these results are doubtful; see the notes after them.", "values": {"net_doping_per_cm3": [1e+18, 1e+19, 1e+20, 1e+21], "seebeck_coefficient_microvolt_per_K": {"300 K": [-174, -53, -84, null], "600 K": [-283, -154, -142, null], "900 K": [-425, -271, -197, null]}, "seebeck_coefficient_with_scattering_by_density_of_states_microvolt_per_K": {"300 K": [-126, -5, 2, null], "600 K": [-202, -39, 44, null], "900 K": [-277, -98, 25, null]}, "conductivity_over_relaxation_time_1e18_per_ohm_m_s": {"300 K": [0.34, 2.6, 14, null], "600 K": [0.28, 2.2, 13, null], "900 K": [0.2, 1.8, 12, null]}, "undoped_seebeck_coefficient_microvolt_per_K": {"900 K": -457}, "undoped_seebeck_coefficient_with_scattering_by_density_of_states_microvolt_per_K": {"900 K": -760}, "undoped_conductivity_over_relaxation_time_1e18_per_ohm_m_s": {"900 K": 0.00071}, "undoped_carriers_of_each_sign_per_cm3": {"900 K": 2700000000000000.0}, "fermi_level_above_the_conduction_band_bottom_eV": {"300 K": [0.03, 0.19, 0.37, null], "600 K": [-0.02, 0.15, 0.34, null], "900 K": [-0.13, 0.07, 0.3, null]}, "conductivity_mass_in_electron_masses": {"300 K": [0.083, 0.11, 0.2, null], "600 K": [0.099, 0.13, 0.21, null], "900 K": [0.14, 0.16, 0.23, null]}, "seebeck_mass_in_electron_masses": {"300 K": [0.076, 0.083, 0.63, null], "600 K": [0.096, 0.15, 0.61, null], "900 K": [0.2, 0.27, 0.67, null]}, "highest_power_factor_over_relaxation_time_1e10_W_per_m_K2_s": {"300 K": 10, "600 K": 40, "900 K": 85}, "doping_at_that_power_factor_per_cm3": {"300 K": 1e+20, "600 K": 4e+20, "900 K": 5e+20}, "seebeck_coefficient_at_that_power_factor_microvolt_per_K": {"300 K": -74, "600 K": -95, "900 K": -131}, "with_a_coefficient_of_at_least_100_microvolt_per_K": {"highest_power_factor_over_relaxation_time_1e10_W_per_m_K2_s": {"300 K": 1.1, "600 K": 38}, "doping_at_that_power_factor_per_cm3": {"300 K": 2e+18, "600 K": 3e+20}, "seebeck_coefficient_at_that_power_factor_microvolt_per_K": {"300 K": -132, "600 K": -101}}, "gap_of_these_bands_eV": 1.39}, "structure": {"cell": {"a": 11.278}, "sites": [["Ga", "16e", 0.1251, 0.1251, 0.1251], ["Ga", "16e", 0.6227, 0.6227, 0.6227], ["As", "4a", 0, 0, 0], ["As", "24g", -0.0001, 0.25, 0.25], ["P", "4b", 0.5, 0.5, 0.5]], "relaxed_in": "r²SCAN", "starting_structure": "an ordered model of a disordered alloy, made by putting other elements into a structure from the Materials Project or the Crystallography Open Database and relaxing it with the learned potential PET-OMat"}, "ground_state": {"method": "r²SCAN", "program": "dft", "energy_above_hull_meV_per_atom": 3, "magnetic_order": "none"}, "notes_on_the_results": {"notes": ["The bands are r²SCAN's, corrected by a fit to HSE06's own levels at 33 k-points. Near the edges the fit misses a point that is left out of it by about 4 meV, on average.", "The bands have a gap of 1.39 eV, against a gap of 1.01 eV in r²SCAN with spin–orbit coupling.", "Within 0.3 eV of their bottom, the conduction bands have minima at Γ (one valley) and at Γ (one valley, shared by 3 bands, 0.29 eV higher).", "The undoped values hang on the gap, and the coefficient above all on the assumption that electrons and holes have the same relaxation time. At 900 K they hold only for a perfect crystal, since a real one's defects can outnumber so few carriers. At 300 and 600 K the gap is too wide for the sums to give them.", "A null Seebeck coefficient at one doping is where the Fermi level would lie over 0.5 eV beyond the gap, which wasn't calculated.", "The highest power factor is sought among the dopings of 10¹⁷ to 10²¹ per cm³ that give the coefficient the carriers' own sign, and leave the Fermi level within 0.5 eV of the gap. At 600 and 900 K it is still rising at one of those limits. At 300 and 600 K its coefficient is under 100 μV/K in size, so the carriers' own conduction of heat would leave a poor thermoelectric."], "on_the_method": {"known_error": "In our only tests with gaps over 1 eV in r²SCAN, on three oxides and TiCoSb, whose gaps reach 2.2 eV, it fell short of all 14 measured coefficients, typically by a third."}}, "run_times": {"this_property": ["r²SCAN+SOC single point with band energies, 5 runs (16 atoms, 3×3×3 k-mesh): from 12 s (bands at 3 k-points) to 46 s (bands at 40 k-points) on 16 vCPUs (AMD EPYC), summing to 2.1 min.", "Gaussian-process model of a hybrid's correction to the bands, 3 runs: 1 to 2 s each on 4 vCPUs (AMD EPYC), summing to 5 s.", "HSE06+SOC single point with band energies, 5 runs (16 atoms, 16 k-points, bands at 6 k-points, light settings): 2.4 to 3.6 min each on 32 vCPUs (AMD EPYC), summing to 14 min.", "BoltzTraP2, band interpolation and Boltzmann transport (16 atoms, 32 bands, 62 irreducible k-points): 8 s on 4 vCPUs (AMD EPYC).", "BoltzTraP2, band interpolation and search for valleys (16 atoms, 32 bands, 62 irreducible k-points): 11 s on 4 vCPUs (AMD EPYC).", "Together these used 8.1 vCPU-hours."]}}